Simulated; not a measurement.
{"formula": "AlAs3S5Cl4", "space_group": "P2_1/m", "property": "orbital make-up of the electronic states", "method": {"name": "r²SCAN+rVV10, with Löwdin's projections of the states", "program": "our DFT code", "known_error": "In our tests on 61 crystals, our DFT code and VASP agreed within 0.05 eV on a centre and 1 point on a share nine times in ten, but another choice of orbitals often changes a share by 10 to 60% of itself, and typically moves a centre by 0.1 eV, or by 0.3 for an early metal's d and 0.7 for a metal's p."}, "notes": ["Our DFT code projects the states on free atoms' orbitals, made orthogonal by Löwdin's method, and our own script averages over energy, so counts and shares are approximate.", "A shell's centre is the mean energy of the middle 80% of its filled states, over all its element's atoms, and its marks are the means around their 10% and 90% points. Its count includes its share of the bonds, so a formally empty shell has one too.", "Energies are from the valence-band top, and states are counted down to −17 eV. A shell may have gaps between its marks, so its centre is a mean and needn't be a level. Weight in a distant band can pull a mark far out, and the centre too.", "The shares of the highest filled and the lowest empty state are means over any states that are degenerate with them. Those within 0.3 eV can differ, since a flatter band nearby can outweigh that state.", "The rest of the states lies in shells that aren't named, such as most elements' outer s, or in no orbital, as between the atoms.", "The remaining notes are on the crystal's structure and ground state.", "In a crystal of molecules, the gap in r²SCAN+rVV10 was typically 35 to 45% narrower than by G₀W₀ in our tests."], "structure": {"cell": {"a": 6.28, "b": 9.796, "c": 11.435, "beta": 104.16}, "sites": [["Al", "2e", 0.0347, 0.25, 0.2229], ["As", "2e", 0.5306, 0.25, 0.5505], ["As", "4f", 0.4425, 0.5772, 0.1617], ["S", "2e", 0.3803, 0.25, 0.906], ["S", "2e", 0.8293, 0.25, 0.8339], ["S", "2e", 0.8862, 0.25, 0.6693], ["S", "4f", 0.4221, 0.0657, 0.6386], ["Cl", "2e", 0.3768, 0.25, 0.226], ["Cl", "2e", 0.9894, 0.25, 0.4019], ["Cl", "4f", 0.1082, 0.5692, 0.8728]], "relaxed_in": "r²SCAN+rVV10", "starting_structure": "a calculated one from the Materials Project"}, "values": {"filled_shells": {"Al 3p": {"electrons_per_atom": 1.5, "centre_eV": null, "lower_mark_eV": null, "upper_mark_eV": -2.9}, "As 4s": {"electrons_per_atom": 1.8, "centre_eV": -9.8, "lower_mark_eV": -14.5, "upper_mark_eV": -2.4}, "As 4p": {"electrons_per_atom": 2.7, "centre_eV": null, "lower_mark_eV": null, "upper_mark_eV": -0.7}, "S 3p": {"electrons_per_atom": 4.3, "centre_eV": null, "lower_mark_eV": null, "upper_mark_eV": -0.4}, "Cl 3p": {"electrons_per_atom": 5.5, "centre_eV": -2.44, "lower_mark_eV": -4.3, "upper_mark_eV": -1.3}}, "shares_within_0.3_eV_of_the_valence_band_top_percent": {"S 3p": 72, "As 4p": 16, "Cl 3p": 6, "As 4s": 5, "the rest": 2}, "shares_within_0.3_eV_of_the_conduction_band_bottom_percent": {"As 4p": 58, "S 3p": 24, "Cl 3p": 3, "Al 3p": 1, "As 4s": 1, "the rest": 13}, "shares_of_the_highest_filled_state_percent": {"S 3p": 71, "As 4p": 19, "As 4s": 4, "Cl 3p": 4, "the rest": 1}, "shares_of_the_lowest_empty_state_percent": {"As 4p": 61, "S 3p": 22, "Cl 3p": 2, "Al 3p": 1, "the rest": 15}}, "ground_state": {"method": "r²SCAN+rVV10", "program": "our DFT code", "energy_above_hull_meV_per_atom": 0, "magnetic_order": "none"}, "notes_on_the_results": {"notes": ["Part of Al 3p lies far down, among the s bands, which pull its lower mark down to −14.8 eV, and can pull its centre too, which comes out at −8.33 eV, so neither is given as a value.", "Part of As 4p lies far down, among the s bands, which pull its lower mark down to −11.7 eV, and can pull its centre too, which comes out at −3.86 eV, so neither is given as a value.", "Part of S 3p lies far down, among the s bands, which pull its lower mark down to −7.6 eV, and can pull its centre too, which comes out at −2.70 eV, so neither is given as a value."]}, "run_times": {"this_property": ["Our DFT code, r²SCAN+rVV10 single point with density of states (26 atoms, 36 k-points, 270-point k-mesh for the density of states): 1.9 min on 16 vCPUs (Intel Xeon)."]}}